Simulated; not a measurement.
{"formula": "KCe2Br8", "space_group": "P-1", "property": "relaxed structure and formation energy", "method": {"name": "r²SCAN+U (U = 1 eV on Ce)", "program": "dft", "known_error": "On oxides and halides of Ce and uranium in our tests, it missed measured formation enthalpies by 0.04 eV per atom on average."}, "notes": ["A learned potential took the relaxation's first steps, and DFT finished it. No distortion of lower symmetry was looked for, except any that an order of spins or orbitals brings, so the crystal may be unstable against one.", "The hull is built from a list of measured and predicted phases of these elements, in the same method. Most of those were relaxed by a learned potential and then loosely by DFT, which in a few left the potential's cell as it was.", "The energies of the metals with a U, and of O₂, F₂ and Cl₂, each have a shift that is fitted to measured formation enthalpies.", "The states at the Fermi level are averaged over about 0.1 eV.", "A label such as Br1 counts that element's sites, in the structure's order.", "The formation energy is relative to bcc K, Ce's fitted energy and solid Br₂.", "Our list of phases has no other structure of this formula, so none was compared.", "r²SCAN+U can choose the wrong magnetic order, or give one to a crystal that really has none."], "caution": "Some of these results are doubtful; see the notes after them.", "structure": {"cell": {"a": 5.875, "b": 7.557, "c": 8.445, "alpha": 111.03, "beta": 93.41, "gamma": 96.68}, "sites": [["K", "1a", 0, 0, 0], ["Ce", "2i", 0.4962, 0.6729, 0.3096], ["Br", "2i", 0.0166, 0.6949, 0.2143], ["Br", "2i", 0.2229, 0.3772, 0.416], ["Br", "2i", 0.3362, 0.9285, 0.6357], ["Br", "2i", 0.4829, 0.7096, 0.9557]], "relaxed_in": "r²SCAN+U (U = 1 eV on Ce)", "before_relaxation": {"source": "a calculated one from the Alexandria database", "space_group": "C2/m", "cell": {"a": 9.109, "b": 13.422, "c": 5.836, "beta": 100.36}, "sites": [["K", "2a", 0, 0, 0], ["Ce", "4h", 0, 0.3189, 0.5], ["Br", "4g", 0, 0.256, 0], ["Br", "4i", 0.4005, 0, 0.2187], ["Br", "8j", 0.1925, 0.135, 0.5778]]}}, "values": {"formation_energy_eV_per_atom": -1.957, "energy_above_hull_meV_per_atom": 53, "band_gap_eV": 0.0, "states_at_fermi_level_per_eV_per_atom": 0.79, "unenhanced_sommerfeld_coefficient_mJ_per_K2_per_mol_of_atoms": 1.86, "density_g_per_cm3": 4.61, "volume_Å3_per_atom": 31.41, "magnetic_order": "ferromagnetic", "kind_of_order_is_decided_in_this_method": false, "net_moment_μB_per_formula_unit": 1.0, "dimensions_of_bonding": 3, "is_polar": false, "nearest_neighbours_Å": {"Ce–Br": 2.92, "K–Br": 3.41}, "neighbours": {"K": "10 Br at 3.41 to 3.74 Å", "Ce": "8 Br at 2.92 to 3.21 Å [CeBr₈ triangular dodecahedron]", "Br1": "2 Ce at 2.92 and 3.21 Å and 1 K at 3.41 Å", "Br2": "2 Ce at 2.93 and 3.03 Å (108° apart) and 1 K at 3.68 Å", "Br3": "2 Ce at 2.92 and 3.02 Å (109° apart) and 1 K at 3.67 Å", "Br4": "2 Ce at 2.98 and 3.10 Å (109° apart) and 2 K at 3.45 and 3.74 Å"}, "lowest_mixture_of_other_formulas": [{"formula": "CeBr3", "space_group": "P6_3/m", "share_of_atoms": 0.545, "formation_energy_eV_per_atom": -2.246, "structure_is_from": "the Materials Project"}, {"formula": "K2CeBr5", "space_group": "Pnma", "share_of_atoms": 0.364, "formation_energy_eV_per_atom": -2.16, "structure_is_from": "the Materials Project"}, {"formula": "Br2", "share_of_atoms": 0.091}], "energy_above_that_mixture_meV_per_atom": 53}, "notes_on_the_results": {"notes": ["The crystal's relaxation moved far from the starting structure.", "The crystal's relaxation began in space group C2/m with 11 atoms in the primitive cell, and didn't keep that symmetry.", "Through its 8 Br, Ce shares edges with 3 Ce, and corners with 2 Ce. That count leaves out K.", "The magnetic order is undecided, since the lowest states are too close to rank with confidence.", "Occupations of the f shells' natural orbitals, out of 1 for each spin, with U = 1 eV on Ce: Ce, majority 0.68, 0.07, 0.04 × 2, 0.02 × 2, 0.01 and minority 0.05, 0.03, 0.02 × 3, 0.01 × 2.", "The electrons with a U may settle in several states, and this is the lowest that a search found in this cell. The orbitals with a U have less symmetry than the starting structure, and the atoms were free to follow. An order of f orbitals can distort a crystal far more here than it really does. The moment on Ce is the spin alone, without the orbital moment, which opposes the spin and is usually larger.", "Its Fermi level lies about 0.1 eV below a gap of about 1.1 eV, with 1 hole between them for every 11 atoms.", "The crystal comes out as a metal with its U, which suits insulators: a U favours moments, and an order of charges or orbitals that would open a gap can be missed."]}, "run_times": {"relaxation_and_ground_state": ["The learned potential PET-MAD, first guess at the structure, which DFT may not use (11 atoms): 10 s on 4 vCPUs (AMD EPYC).", "r²SCAN+U single point, 6 runs (11 atoms, spin-polarised): from 38 s (18 k-points, light settings) to 8.8 min (36 k-points) on 4 vCPUs (Intel Xeon), summing to 20 min.", "r²SCAN+U single point, 31 runs: from 39 s (11 atoms, 96 k-points, light settings) to 9.4 min (11 atoms, 336 k-points, spin-polarised) on 16 vCPUs (Intel Xeon), summing to 83 min.", "r²SCAN+U search for the lowest filling of the orbitals, 3 runs (11 atoms, spin-polarised, light settings): from 53 s (8 k-points) to 5.0 min (12 k-points) on 4 vCPUs (Intel Xeon), summing to 8.6 min.", "r²SCAN+U relaxation, 6 runs (spin-polarised): from 3.7 min (11 atoms, 112 k-points, 2 steps) to 34 min (22 atoms, 64 k-points, 18 steps) on 16 vCPUs (Intel Xeon), summing to 89 min.", "r²SCAN+U single point with band energies, 2 runs (11 atoms, 336 k-points, spin-polarised): 6.3 min (bands at 52 k-points) and 7.5 min (bands at 370 k-points) on 16 vCPUs (Intel Xeon).", "Together these used 51 vCPU-hours."]}}